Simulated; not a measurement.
{"conductor": "Mo (bcc)", "boundary": "Σ3 (110) twist boundary", "disorientation_deg": 60.0, "guest": "Ru", "series": ["The resistance that guests add to the Σ3 (110) twist boundary of Mo (bcc)", "The resistance that Ru adds to conductors' grain boundaries"], "method": "Landauer transmission at zero bias between two semi-infinite perfect crystals, from plane-wave PAW DFT in our DFT code, in r²SCAN, PBEsol and LAK (the meta-GGA of Lebeda, Aschebrock and Kümmel), all on one structure. The junction's potential comes from a slab of 69 atoms, with about 15 Å or more of each crystal, k-points that span 38 Å or more, a Gaussian smearing of 0.1 eV and no search for lower electronic states. Each crystal's potential comes from a bulk run of its own. The plane waves fade out smoothly around 450 eV in r²SCAN, 360 eV in PBEsol and 570 eV in LAK. The conductance per area, G, is averaged over the electrons' energies at 300 K, with the atoms at rest, and is summed over 1,566 inequivalent k-points in r²SCAN, which the program refined. With G₁ and G₂ the perfect crystals' ballistic conductances, the specific resistance is 1/G − (1/G₁ + 1/G₂)/2, a formula that takes the arriving electrons' directions to be randomised. 1 fΩ m² is 10⁻¹⁵ Ω m². Those sizes and methods are of the cell with 4.75 guests per nm². The clean boundary has the same cutoffs, in its own repeat.", "structure_found_by": "The clean boundary is flat, ordered and at 0 K. 2,604 trials on interatomic potentials, ranked by the learned potential PET-MAD, proposed its forms. r²SCAN relaxed the best in a periodic bicrystal, whose boundaries are about 15 Å apart, and this is the lowest that ended soundly, or the simplest that ties with it. It was then set between two perfect crystals at r²SCAN's lattice, which were held at the offset of that bicrystal's grains, and r²SCAN relaxed the 20 Å between them again, in a slab with about 7 Å or more of each. At 1.19 guests per nm², a learned potential proposed the guest's sites, r²SCAN relaxed 7 of them, and the lowest sound one was taken. Each denser cell starts from that site in a smaller repeat, with no new search, so it needn't be the lowest form at its coverage, and whether it would form wasn't calculated. Every cell was relaxed as a bicrystal with guests at one of its two boundaries, whose grains could part and slide, and then between perfect crystals as the clean one was. The guests are an ordered array, and not a random one. The dilute guest had no moment over 0.1 μB, so no cell has spin.", "tests": "On 15 ordered grain boundaries in 11 conductors, 25 Å of each crystal in the slab changed the resistance by at most 0.5%. Relaxing a region about 10 Å thicker around each of those boundaries changed its resistance by at most 2%. As a second code, SIESTA with TBtrans repeated 200 of our smaller ordered boundaries in PBEsol, on the same structures and by the same formula. Of those, 95 had a guest, and 183 were drawn at random. It gave no result on 2 more. Our DFT code's whole resistance differed from SIESTA's by a median 1.3%, and by at most 20%. In seven null tests, in which the guest was the host's own atom in a shaken supercell, the resistance came within 1.5% of the clean boundary's, and our margin for a real change is twice that. Without the refined run, what the guests add in the main method moved by a median 0.2% of the clean boundary's resistance, and by at most 3%, in 51 cells of 19 cases. A null test at copper's coherent twin was then 3.6% off, so without that run the margin is 7% at a boundary that reflects under a tenth.", "lab_check": "We found no usable measurement of what a known amount of an impurity adds to a boundary's resistance. On elemental metals' clean boundaries this method missed its lab check, as in earlier studies, since real polycrystals resisted up to several times as much.", "the_dilute_site": {"about": "In r²SCAN, PBEsol and RPBE, on r²SCAN's structures, scaled to each method's lattice, at a fixed length and at 0 K. A negative energy favours the boundary over the guest's lowest site in the bulk. In 20 tests, twice the area moved such an energy by about 0.04 eV on average (3 to 6% of the mean size), and by 0.2 eV at most. The lab check above isn't of these energies.", "sort": "in place of Mo", "distance_from_the_boundary's_plane_A": 1.2, "segregation_energy_eV": {"r²SCAN": -0.42, "PBEsol": -0.4, "RPBE": -0.39}}, "by_coverage": [{"guests_per_nm2": 1.19, "guests'_spacing_along_their_rows_and_between_those_A": [9.5, 8.9], "doubts": ["Some of these results are doubtful; see the notes after them."], "results": {"r²SCAN": {"specific_resistance_fOhm_m2": 0.751, "conductance_per_fOhm_m2": 0.6191, "perfect_crystal's_ballistic_conductance_per_fOhm_m2": 1.16, "percent_of_channels_reflected": 46.5, "percent_that_must_reflect_for_want_of_a_channel_at_the_same_wavevector_of_this_cell": 7.0, "program's_estimate_of_the_k_sum's_error_in_the_conductance_percent": 0.7}, "PBEsol": {"specific_resistance_fOhm_m2": 0.727, "conductance_per_fOhm_m2": 0.6399, "perfect_crystal's_ballistic_conductance_per_fOhm_m2": 1.2, "percent_of_channels_reflected": 46.5, "percent_that_must_reflect_for_want_of_a_channel_at_the_same_wavevector_of_this_cell": 6.0, "program's_estimate_of_the_k_sum's_error_in_the_conductance_percent": 0.7}, "LAK": {"specific_resistance_fOhm_m2": 0.78, "conductance_per_fOhm_m2": 0.5952, "perfect_crystal's_ballistic_conductance_per_fOhm_m2": 1.11, "percent_of_channels_reflected": 46.4, "percent_that_must_reflect_for_want_of_a_channel_at_the_same_wavevector_of_this_cell": 7.0, "program's_estimate_of_the_k_sum's_error_in_the_conductance_percent": 0.7}}, "clean_boundary's_specific_resistance_fOhm_m2": {"r²SCAN": 0.76, "PBEsol": 0.741, "LAK": 0.792}, "added_resistance_fOhm_m2": {"r²SCAN": -0.009, "PBEsol": -0.014, "LAK": -0.011}, "added_as_percent_of_the_clean": {"r²SCAN": -1, "PBEsol": -2, "LAK": -1}, "agreement": "The change is within our margin of 3% in every method.", "in_r²SCAN": {"guest's_neighbours_within_1.25_times_its_shortest_bonds_A": {"Mo": [2.68, 2.68, 2.68, 2.7, 2.71, 2.76, 2.8, 2.85, 3.05, 3.09, 3.11, 3.11, 3.13]}, "widening_over_the_clean_boundary_A": -0.02, "grains'_slide_from_the_start_A": 0.06, "largest_change_in_a_distance_under_3.5_A_from_the_start_A": 0.02, "guest's_Bader_charge_e": -0.85}, "notes_on_the_results": {"doubts": ["In r²SCAN and PBEsol and LAK this cell or the clean one lacks the second, refined self-consistent run, so their difference is less sure."]}}, {"guests_per_nm2": 2.37, "guests'_spacing_along_their_rows_and_between_those_A": [5.5, 7.7], "doubts": ["Some of these results are doubtful; see the notes after them."], "results": {"r²SCAN": {"specific_resistance_fOhm_m2": 0.769, "conductance_per_fOhm_m2": 0.6123, "perfect_crystal's_ballistic_conductance_per_fOhm_m2": 1.16, "percent_of_channels_reflected": 47.1, "percent_that_must_reflect_for_want_of_a_channel_at_the_same_wavevector_of_this_cell": 8.0, "program's_estimate_of_the_k_sum's_error_in_the_conductance_percent": 0.8}, "PBEsol": {"specific_resistance_fOhm_m2": 0.747, "conductance_per_fOhm_m2": 0.6322, "perfect_crystal's_ballistic_conductance_per_fOhm_m2": 1.2, "percent_of_channels_reflected": 47.2, "percent_that_must_reflect_for_want_of_a_channel_at_the_same_wavevector_of_this_cell": 8.0, "program's_estimate_of_the_k_sum's_error_in_the_conductance_percent": 0.7}, "LAK": {"specific_resistance_fOhm_m2": 0.798, "conductance_per_fOhm_m2": 0.5891, "perfect_crystal's_ballistic_conductance_per_fOhm_m2": 1.11, "percent_of_channels_reflected": 47.0, "percent_that_must_reflect_for_want_of_a_channel_at_the_same_wavevector_of_this_cell": 9.0, "program's_estimate_of_the_k_sum's_error_in_the_conductance_percent": 0.7}}, "clean_boundary's_specific_resistance_fOhm_m2": {"r²SCAN": 0.76, "PBEsol": 0.741, "LAK": 0.792}, "added_resistance_fOhm_m2": {"r²SCAN": 0.009, "PBEsol": 0.005, "LAK": 0.006}, "added_as_percent_of_the_clean": {"r²SCAN": 1, "PBEsol": 1, "LAK": 1}, "agreement": "The change is within our margin of 3% in every method.", "in_r²SCAN": {"guest's_neighbours_within_1.25_times_its_shortest_bonds_A": {"Mo": [2.67, 2.68, 2.68, 2.69, 2.71, 2.75, 2.81, 2.85, 3.05, 3.08, 3.1, 3.11, 3.12]}, "widening_over_the_clean_boundary_A": -0.04, "grains'_slide_from_the_start_A": 0.1, "largest_change_in_a_distance_under_3.5_A_from_the_start_A": 0.05, "guest's_Bader_charge_e": -0.85}, "notes_on_the_results": {"doubts": ["In r²SCAN and PBEsol and LAK this cell or the clean one lacks the second, refined self-consistent run, so their difference is less sure."]}}, {"guests_per_nm2": 4.75, "guests'_spacing_along_their_rows_and_between_those_A": [2.7, 7.7], "doubts": ["Some of these results are doubtful; see the notes after them."], "results": {"r²SCAN": {"specific_resistance_fOhm_m2": 0.763, "conductance_per_fOhm_m2": 0.6145, "perfect_crystal's_ballistic_conductance_per_fOhm_m2": 1.16, "percent_of_channels_reflected": 46.9, "percent_that_must_reflect_for_want_of_a_channel_at_the_same_wavevector_of_this_cell": 11.0, "program's_estimate_of_the_k_sum's_error_in_the_conductance_percent": 0.6}, "PBEsol": {"specific_resistance_fOhm_m2": 0.736, "conductance_per_fOhm_m2": 0.6365, "perfect_crystal's_ballistic_conductance_per_fOhm_m2": 1.2, "percent_of_channels_reflected": 46.9, "percent_that_must_reflect_for_want_of_a_channel_at_the_same_wavevector_of_this_cell": 11.0, "program's_estimate_of_the_k_sum's_error_in_the_conductance_percent": 0.6}, "LAK": {"specific_resistance_fOhm_m2": 0.804, "conductance_per_fOhm_m2": 0.5873, "perfect_crystal's_ballistic_conductance_per_fOhm_m2": 1.11, "percent_of_channels_reflected": 47.2, "percent_that_must_reflect_for_want_of_a_channel_at_the_same_wavevector_of_this_cell": 11.0, "program's_estimate_of_the_k_sum's_error_in_the_conductance_percent": 0.6}}, "clean_boundary's_specific_resistance_fOhm_m2": {"r²SCAN": 0.76, "PBEsol": 0.741, "LAK": 0.792}, "added_resistance_fOhm_m2": {"r²SCAN": 0.004, "PBEsol": -0.005, "LAK": 0.012}, "added_as_percent_of_the_clean": {"r²SCAN": 0, "PBEsol": -1, "LAK": 2}, "agreement": "The change is within our margin of 3% in every method.", "in_r²SCAN": {"guest's_neighbours_within_1.25_times_its_shortest_bonds_A": {"Mo": [2.65, 2.66, 2.67, 2.71, 2.77, 2.84, 2.93, 3.03, 3.05, 3.16, 3.16], "Ru": [2.73, 2.73]}, "widening_over_the_clean_boundary_A": -0.1, "grains'_slide_from_the_start_A": 0.25, "largest_change_in_a_distance_under_3.5_A_from_the_start_A": 0.18, "guest's_Bader_charge_e": -0.67}, "notes_on_the_results": {"doubts": ["In r²SCAN and PBEsol and LAK this cell or the clean one lacks the second, refined self-consistent run, so their difference is less sure."]}}], "the_boundary": {"about": "In r²SCAN, for the clean boundary in the periodic bicrystal. A bond joins atoms within 3.8 Å. An atom is disturbed if its neighbours lie, as a root mean square, over a tenth of the shortest bond from their places in either grain.", "lattice_constants_A": [3.151, 3.151, 3.151], "energy_J_m2": 0.673, "excess_volume_A3_per_A2": 0.07, "repeat's_area_A2": 21.1, "the_boundary's_plane_is": "no mirror or glide plane", "disturbed_atoms_per_nm2": 28.5, "net_bonds_missing_per_nm2": 0.0, "shortest_distances_A": {"bicrystal": {"Mo–Mo": 2.7}, "bulk": {"Mo–Mo": 2.73}}}, "structure_at_4.75_guests_per_nm2": {"guest's_place_among_the_atoms_between_counted_from_0": 13, "repeat_in_the_plane_A": [[7.7178, 0.0, 0.0], [0.0, 2.7287, 0.0]], "lower_crystal": {"fills_the_heights_below_A": 3.388, "vectors_A": [[0.0, -2.7287, 0.0], [2.5726, 0.9096, 0.0], [-1.2863, 0.9096, 2.2279]], "atoms_A": [["Mo", 5.133, 0.492, 6.73]]}, "atoms_between_A": [["Mo", 6.418, 2.313, 4.504], ["Mo", 1.273, 0.492, 4.503], ["Mo", 3.845, 1.402, 4.505], ["Mo", 5.129, 0.494, 6.727], ["Mo", 7.703, 1.403, 6.731], ["Mo", 2.557, 2.31, 6.735], ["Mo", 1.267, 0.485, 8.957], ["Mo", 3.84, 1.411, 8.957], ["Mo", 6.412, 2.316, 8.963], ["Mo", 2.557, 2.31, 11.174], ["Mo", 7.689, 1.391, 11.18], ["Mo", 5.135, 0.509, 11.181], ["Mo", 1.243, 0.521, 13.354], ["Ru", 6.424, 2.403, 13.357], ["Mo", 3.882, 1.315, 13.391], ["Mo", 7.633, 1.14, 15.59], ["Mo", 5.102, 2.062, 15.629], ["Mo", 2.53, 0.166, 15.656], ["Mo", 6.36, 0.207, 17.839], ["Mo", 1.214, 2.018, 17.843], ["Mo", 3.793, 1.092, 17.863], ["Mo", 7.649, 1.108, 20.062], ["Mo", 2.501, 0.193, 20.069], ["Mo", 5.078, 2.013, 20.077], ["Mo", 3.785, 1.104, 22.298], ["Mo", 6.36, 0.192, 22.3], ["Mo", 1.213, 2.013, 22.3]], "upper_crystal": {"fills_the_heights_above_A": 23.414, "vectors_A": [[2.5726, -0.9096, 0.0], [0.0, 2.7287, 0.0], [-1.2863, -0.9096, 2.2279]], "atoms_A": [["Mo", 3.785, 1.104, 22.3]]}}, "run_times": ["r²SCAN relaxation between two leads, in our DFT code, 2 runs (45 atoms): 91 to 112 s each on 16 vCPUs (AMD EPYC, AMD EPYC 9755).", "r²SCAN relaxation of a bicrystal and its third vector, in our DFT code, 2 runs (78 to 156 atoms): 15 to 21 s each on one H100.", "r²SCAN relaxation of a bicrystal and its third vector, in our DFT code, 2 runs (78 to 156 atoms): 87 to 231 s each on 32 vCPUs (AMD EPYC 9755).", "r²SCAN relaxation between two leads, in our DFT code, 2 runs (90 to 180 atoms): 18 to 23 s each on one H100.", "r²SCAN transmission in our DFT code, 2 runs (138 to 276 atoms): 177 to 687 s each on one H100.", "PBEsol transmission in our DFT code, 2 runs (138 to 276 atoms): 179 to 522 s each on one H100.", "LAK transmission in our DFT code, 2 runs (138 to 276 atoms): 229 to 777 s each on one H100.", "r²SCAN transmission in our DFT code, 2 runs (69 atoms): 2,305 to 2,559 s each on 16 vCPUs (AMD EPYC 9755, Intel Xeon 6975P-C).", "PBEsol transmission in our DFT code, 2 runs (69 atoms): 2,047 to 2,631 s each on 16 vCPUs (AMD EPYC 9755, Intel Xeon).", "LAK transmission in our DFT code, 2 runs (69 atoms): 3,972 to 4,911 s each on 16 vCPUs (AMD EPYC 9755, Intel Xeon).", "r²SCAN relaxation of a bicrystal and its third vector, in our DFT code, 2 runs (39 atoms): 41 to 108 s each on 16 vCPUs (AMD EPYC 9755, Intel Xeon)."]}